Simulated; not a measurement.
{"formula": "Cs2ThSnTe4", "space_group": "P2/m", "property": "Mössbauer parameters", "of": {"nucleus": "119Sn"}, "method": {"name": "r²SCAN+rVV10", "program": "dft", "known_error": "In our tests its isomer shifts missed 27 measured ones by 0.12 mm/s on average, and its splittings were typically a quarter off, and too large for tin(II)."}, "notes": ["The parameters are for atoms at rest. Velocities are for the γ ray of 23.87 keV. The splitting has the sign of eQVzz, for the excited level's tabulated quadrupole moment Q of −132 mb (Stone, IAEA, INDC(NDS)-0833, 2021).", "The isomer shift is against CaSnO₃ or SnO₂, from the density at the nucleus by a straight line that is fitted to the measured shifts of 27 sites. How well it ranks similar crystals hasn't been tested.", "Spin–orbit coupling is left out, which can move the gradients at and beside Th, Sn and Te. In our tests it moved some heavy elements' by next to nothing, and Bi's in Bi₂Se₃ by over half.", "The remaining notes are on the crystal's structure and ground state.", "Without spin–orbit coupling, a narrow gap in r²SCAN+rVV10 of a compound of Sb, Te, Hg or Tl can be too wide as well as too narrow."], "values": {"sites": {"Sn": {"isomer_shift_mm_per_s": 3.73, "quadrupole_splitting_mm_per_s": -0.29, "Vzz_1e21_V_per_m2": 3.54, "asymmetry": 0.03, "Vzz_axis": "at 15° to its shortest bond (to Te)"}}}, "structure": {"cell": {"a": 8.107, "b": 4.642, "c": 9.148, "beta": 106.56}, "sites": [["Cs", "1a", 0, 0, 0], ["Cs", "1e", 0.5, 0.5, 0], ["Th", "1f", 0, 0.5, 0.5], ["Sn", "1g", 0.5, 0, 0.5], ["Te", "2m", 0.227, 0, 0.6936], ["Te", "2n", 0.2599, 0.5, 0.3072]], "relaxed_in": "r²SCAN+rVV10", "starting_structure": "a calculated one from the Alexandria database"}, "ground_state": {"method": "r²SCAN+rVV10", "program": "dft", "energy_above_hull_meV_per_atom": 4, "magnetic_order": "none"}, "notes_on_the_results": {"notes": ["By Löwdin's projections, Sn's valence shell holds 1.92 s and 1.82 p electrons, of which the p orbital along the axis of Vzz holds 0.58 electrons, and the two across it 0.62 each on average. These counts move charge from anions to cations, so they compare only between sites with like neighbours, and to about 0.03 electron. In our tests an imbalance of under 0.2 electron followed the gradient poorly. In a few test crystals an s electron was worth about +3.6 mm/s of shift, and a p electron −0.4."]}, "run_times": {"this_property": ["r²SCAN+rVV10 single point with electric field gradients (8 atoms, 120 k-points): 24 s on 4 vCPUs (Intel Xeon).", "r²SCAN+rVV10 single point (8 atoms, 120 k-points): 52 s on 4 vCPUs (Intel Xeon).", "Together these used 5.1 vCPU-minutes."]}}